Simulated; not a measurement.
{"formula": "La4PtPTe2", "space_group": "P2/m", "property": "Bader charges", "method": {"name": "r²SCAN+rVV10, with Bader's analysis of the density", "program": "our DFT code", "known_error": "In our tests on over 100 crystals, our DFT code's and VASP's mean charges of an element differed by 0.01 e in the median, and by about 0.3 e at most, in perchlorates, where our DFT code's match a calculation with all the electrons."}, "notes": ["Sites are numbered by element in the order of the structure's list, and are given only where an element's atoms differ by 0.05 e or more.", "A Bader charge is not an oxidation state: in a salt it's usually smaller, and in an alloy it also counts how the atoms share the space.", "Our own script averages the atoms' charges, and gives any maximum of the density on a bond between two like atoms of a non-metal or metalloid to those atoms.", "Electrons between the atoms, as in an electride, count as an atom's unless the density has a maximum there.", "The values leave out spin–orbit coupling."], "structure": {"cell": {"a": 7.698, "b": 4.306, "c": 7.862, "beta": 109.2}, "sites": [["La", "2m", 0.2665, 0, 0.7768], ["La", "2n", 0.2321, 0.5, 0.2127], ["Pt", "1a", 0, 0, 0], ["P", "1e", 0.5, 0.5, 0], ["Te", "1f", 0, 0.5, 0.5], ["Te", "1g", 0.5, 0, 0.5]], "relaxed_in": "r²SCAN+rVV10", "starting_structure": "a calculated one from the Alexandria database"}, "values": {"mean_charges_e": {"La": 1.59, "Pt": -1.89, "P": -1.83, "Te": -1.32}, "charges_of_unlike_sites_e": {"La1": 1.63, "La2": 1.55}, "mean_basin_volumes_Å3": {"La": 23.3, "Pt": 35.8, "P": 33.1, "Te": 42.0}}, "ground_state": {"method": "r²SCAN+rVV10", "program": "our DFT code", "energy_above_hull_meV_per_atom": 56, "magnetic_order": "none"}, "run_times": {"this_property": ["Our DFT code, r²SCAN+rVV10 single point with Bader charges (8 atoms, 384 k-points): 22 s on 16 vCPUs (AMD EPYC)."]}}